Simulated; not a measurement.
{"formula": "LaPd3Zn2", "space_group": "P6/mmm", "property": "plasma frequency and Fermi velocity", "method": {"name": "r²SCAN", "program": "The DFT code and BoltzTraP2 26.3.1", "known_error": "In our tests on 28 metals, its plasma frequencies missed the measured ones by 13% in the median and were mostly too high, most of all in the magnets Fe and FeSn, at 1.7 and 2.6 times the measured."}, "notes": ["BoltzTraP2 interpolated the bands from 396 irreducible k-points. The sums over the Fermi surface are at 300 K, without spin–orbit coupling. The plasma frequency is Drude's, unscreened. All electrons are taken to have one mean free path λ, which isn't calculated. Correlations that make electrons heavier are left out."], "structure": {"cell": {"a": 5.58, "c": 3.999}, "sites": [["La", "1a", 0, 0, 0], ["Pd", "3g", 0.5, 0, 0.5], ["Zn", "2c", "1/3", "2/3", 0]], "relaxed_in": "r²SCAN", "starting_structure": "a calculated one, made by putting other elements into a structure from the Materials Project or the Crystallography Open Database and relaxing it with the learned potential PET-OMat"}, "values": {"plasma_frequency_eV": 4.59, "rms_fermi_velocity_1e5_m_per_s": 5.93, "resistivity_times_mean_free_path_1e-16_ohm_m2": 14.9, "lowest_plasma_frequency_eV": 3.56, "highest_plasma_frequency_eV": 6.15, "resistivity_times_mean_free_path_along_best_axis_1e-16_ohm_m2": 9.47, "resistivity_times_mean_free_path_along_worst_axis_1e-16_ohm_m2": 20.8}, "ground_state": {"method": "r²SCAN", "program": "dft", "energy_above_hull_meV_per_atom": 0, "magnetic_order": "none"}, "notes_on_the_results": {"notes": ["The plasma frequency is 3.56 eV in the ab plane and 6.15 along c, with a root mean square of 4.59. On their own k-mesh, these sums have 0.41 states per eV and atom at the Fermi level.", "The resistivity times λ is 20.8 × 10⁻¹⁶ Ω m² in the ab plane and 9.47 along c, with a harmonic mean of 14.9."]}, "run_times": {"this_property": ["r²SCAN single point with band energies, 4 runs (6 atoms, 490 k-points): from 12 s (bands at 84 k-points) to 23 s (bands at 320 k-points) on 4 vCPUs (AMD EPYC), summing to 70 s.", "r²SCAN single point with band energies (6 atoms, 490 k-points, bands at 396 k-points): 8 s on 16 vCPUs (AMD EPYC).", "BoltzTraP2, band interpolation and Boltzmann transport, 3 runs (6 atoms, 5 bands): from 7 s (396 irreducible k-points) to 8 s (171 irreducible k-points) on 4 vCPUs (AMD EPYC), summing to 23 s.", "Together these used 8.3 vCPU-minutes."]}}